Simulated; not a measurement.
{"formula": "RbMgScO3", "space_group": "Cmcm", "property": "band gap", "method": {"name": "HSE06, without phonons or spin–orbit coupling, but for the values that name the coupling", "program": "dft", "known_error": "In our tests on crystals other than halides to which it gave 4 to 6 eV, HSE06 missed 14 measured band gaps by 0.4 eV on average, nearly always too narrow, and 28 edges of absorption by as much, either way."}, "notes": ["Coordinates of k are in the reciprocal axes of the conventional cell."], "values": {"band_gap_eV": 5.77, "gap_type": "indirect, but nearly direct", "valence_top_at": "zone-boundary point k = (0, 1, 0)", "conduction_bottom_at": "Γ", "least_direct_gap_eV": 5.79, "least_direct_gap_at": "Γ", "band_gap_with_spin_orbit_eV": 5.76}, "structure": {"cell": {"a": 5.64, "b": 10.573, "c": 5.658}, "sites": [["Rb", "4c", 0, 0.2458, 0.25], ["Mg", "4c", 0, 0.9354, 0.25], ["Sc", "4c", 0, 0.5659, 0.25], ["O", "4c", 0, 0.748, 0.25], ["O", "8e", 0.2507, 0, 0]], "relaxed_in": "r²SCAN", "starting_structure": "a calculated one from the Alexandria database"}, "ground_state": {"method": "r²SCAN", "program": "dft", "energy_above_hull_meV_per_atom": 33, "band_gap_eV": 4.84, "magnetic_order": "none"}, "notes_on_the_results": {"notes": ["The gap with spin–orbit coupling is HSE06's, less the 0.01 eV that the coupling takes from the gap in r²SCAN on this structure."]}, "run_times": {"this_property": ["HSE06 single point with band energies (12 atoms, 36 k-points, bands at 5 k-points): 8 s on 16 vCPUs (Intel Xeon).", "r²SCAN+SOC single point with band energies (12 atoms, 72 k-points, with a search for the band edges over many further k-points): 11 s on 16 vCPUs (Intel Xeon).", "Together these used 5.1 vCPU-minutes.", "Of these, the runs added for a study of the band edges with spin–orbit coupling (methods run: r²SCAN+SOC) used 2.9 vCPU-minutes.", "A calculation may also rest on runs that weren't added for it."]}}